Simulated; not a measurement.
{"material": "amorphous SiO₂/largely crystalline HfO₂ with an oxide layer of 75% Gd and 25% Li", "family": "dipole layers between amorphous silica and largely crystalline hafnia", "design": {"dopant": "Gd", "codopant": "Li", "share": 25}, "added_cations_1e14_per_cm2": {"Gd": 5.44, "Li": 1.81}, "method": "Learned potentials made this structure. NEP89 quenched the two films, and PET-MAD relaxed them, and then, with every mass set to 25 u, melted the middle of the stack at 5000 K, held it at 3200 K for 4.5 ps, cooled it to 1400 K in 9 ps and then to 100 K, and relaxed it. r²SCAN in VASP at 420 eV (PAW, Γ point, dipole correction) then relaxed it for up to 12 steps, towards 0.12 eV/Å. Atoms tagged 0 stayed where the potentials put them, and those tagged 2 moved as one body. A threshold shift is the vacuum step of a blank, which is the same stack with a layer of HfO₂, less this stack's. The learned potential is poor for open 4f shells, so it melted Y in place of Gd, and only the DFT relaxation tells the two apart. There Gd is trivalent, with its 4f electrons held in the core, so their levels are left out of the gap. Our DFT code has no PAW file of Eu, Gd or Yb with 4f in the core, so VASP calculated these cells. The undoped ones are our DFT code's.", "check_against_measurements": "This method missed its check: for six elements, differences between mean shifts were 0.32 V off, where 0.25 was allowed and predicting no change gives 0.44. That supports a large change's direction, and not its size. The other quantities are unchecked. Measured with Gd alone, in other stacks: about −0.35 V from a cap of unknown dose, though +0.11 V without the gate's silicon overlayer (Caraveo-Frescas et al., Applied Physics Letters, 2012). No measured shift was compared for Li.", "limits": "There is no silicon channel, gate metal or fixed charge, and the layer was put at the interface by hand. The potentials have no explicit long-range electrostatics. PET-MAD's energies favour large dipoles more than r²SCAN's do, so it probably exaggerates differences between layers. The slab's free faces can set its gap. The melt's height is fixed by an assumed volume for each oxide, which the added thickness mostly repeats.", "note": "This is one small glass. Its step scatters from glass to glass by 0.6 to 1.2 V, depending on the layer, so only the mean of many is a prediction. A state's shares are of its weight inside VASP's PAW spheres, and another division would give other shares.", "zero_of_the_shifts": "The blank only adds HfO₂ to HfO₂, which should shift nothing, yet its vacuum step lies 0.26 ± 0.05 V from that of the stack with no layer, for an unknown cause. So the zero of these shifts is unsure by about that much, and those from the blank were mostly more negative than the measured ones.", "threshold_shift_of_all_cells_V": {"mean": -0.629, "standard_error": 0.085, "cells": 126, "mean_from_the_stack_with_no_layer": -0.366}, "r2SCAN": {"vacuum_step_hafnia_less_silica_eV": -1.396, "slab_gap_eV": 3.98, "highest_filled_state_shares": {"O": 0.97, "Si": 0.01, "Hf": 0.0, "Li": 0.02, "Gd": 0.0}, "lowest_empty_state_shares": {"O": 0.15, "Si": 0.0, "Hf": 0.5, "Li": 0.0, "Gd": 0.35}, "threshold_shift_V": 0.389, "largest_force_left_eV_per_angstrom": 0.14, "dopants": {"Gd": {"effective_coordination_number": 5.63, "oxygen_bond_angstrom": 2.282, "share_of_its_oxygens_on_Si": 0.3, "share_of_its_oxygens_on_Hf": 0.81}, "Li": {"effective_coordination_number": 2.31, "oxygen_bond_angstrom": 1.885, "share_of_its_oxygens_on_Si": 1.0, "share_of_its_oxygens_on_Hf": 0.0}}, "Si_O_Si_bridges": 42, "oxygens_on_one_Si": 12, "O_O_bonds": 0}, "structure_from_the_learned_potentials": {"cell_angstrom": [10.5, 10.5, 29.0], "elements": "O Si O Si O O O O O O Si O Si O O O O Si O Si O O O Si O O Si O O O O Si Si Si O O Si O Si O O O O O O O Si Si Si O Si O Si Si O Si O O O O Si O Si Si O O O O O O Si O O Hf O O Hf Hf Hf Hf O Hf O O Hf O Hf Hf Hf Hf O Hf O O O Hf O O Hf Hf O O O O O O O O O O O Hf Hf O O O O O Hf O Hf Hf O Hf Hf O O O Hf O O O O O O O Hf O O O O O O O Li O Gd Gd O Gd Gd Gd O O Li O O O O Gd O O", "tags": "011100111010010010100100011001100000111000110001110100000111101111111011211212222112122221111221122112222122121211212221211211122221121111121211111111111111111111", "positions_angstrom": [[3.092, 1.121, 7.681], [0.323, 7.845, 12.026], [5.185, 6.011, 9.975], [5.795, 9.374, 10.947], [2.183, 6.984, 5.89], [3.866, 6.94, 7.93], [1.8, 2.438, 9.402], [0.022, 6.985, 10.687], [3.402, 2.351, 13.824], [9.058, 6.115, 8.599], [2.669, 9.813, 11.055], [5.565, 9.463, 7.522], [1.804, 0.98, 8.646], [0.38, 4.594, 9.694], [3.583, 2.873, 5.867], [0.832, 9.074, 6.528], [8.93, 1.764, 10.662], [8.568, 6.41, 7.088], [2.016, 10.207, 9.615], [7.041, 9.083, 8.084], [3.903, 4.361, 8.164], [9.247, 1.618, 15.097], [1.005, 6.893, 8.201], [4.42, 4.039, 6.65], [9.868, 6.897, 6.199], [6.634, 8.59, 12.085], [3.035, 2.242, 12.295], [9.535, 0.22, 5.52], [8.294, 2.97, 8.149], [8.096, 4.197, 10.721], [4.169, 9.12, 10.879], [8.001, 0.454, 6.053], [0.483, 0.132, 6.255], [3.167, 1.306, 6.076], [6.786, 10.088, 5.315], [8.024, 4.979, 6.466], [3.432, 5.453, 16.027], [6.475, 8.269, 16.432], [5.797, 2.015, 11.183], [7.524, 7.674, 7.33], [7.779, 2.079, 5.874], [0.487, 0.898, 7.702], [6.753, 9.005, 9.667], [3.952, 10.21, 15.365], [7.997, 10.326, 7.582], [5.934, 3.531, 6.856], [3.774, 6.914, 6.286], [8.079, 2.807, 9.773], [1.754, 3.86, 10.201], [1.632, 8.784, 11.769], [7.532, 3.424, 6.798], [1.943, 5.311, 15.257], [3.947, 5.738, 9.037], [5.308, 9.598, 5.925], [4.627, 8.132, 5.574], [0.841, 7.464, 6.677], [4.285, 0.281, 5.508], [8.682, 3.746, 13.401], [2.694, 0.686, 11.911], [6.476, 5.267, 12.41], [7.528, 4.126, 12.307], [4.343, 5.45, 5.822], [0.035, 6.139, 9.308], [7.966, 8.687, 13.033], [6.465, 2.423, 9.79], [4.12, 6.81, 15.471], [1.885, 3.309, 11.76], [2.762, 5.178, 10.11], [6.785, 2.562, 12.403], [1.712, 0.873, 5.443], [0.858, 6.5, 14.881], [7.949, 10.129, 13.836], [3.722, 3.136, 21.678], [6.39, 8.399, 18.428], [10.35, 3.442, 17.607], [8.923, 8.383, 23.633], [8.284, 0.06, 15.981], [10.22, 3.132, 23.261], [2.308, 8.384, 22.16], [4.972, 3.132, 23.263], [6.443, 10.132, 21.871], [9.293, 6.775, 19.597], [2.649, 8.333, 20.048], [8.972, 6.631, 21.675], [9.045, 10.288, 19.528], [8.922, 1.385, 23.633], [10.219, 6.631, 23.261], [10.221, 10.131, 23.262], [7.556, 1.382, 22.157], [3.642, 6.7, 19.42], [9.921, 0.197, 17.42], [3.61, 2.992, 19.447], [7.847, 3.179, 17.942], [8.972, 10.131, 21.676], [3.674, 8.385, 23.636], [6.741, 4.938, 18.224], [5.873, 0.43, 11.362], [3.673, 4.889, 23.637], [2.307, 4.885, 22.161], [3.47, 8.584, 16.175], [0.211, 6.594, 18.078], [0.864, 4.882, 23.683], [3.673, 1.385, 23.636], [8.923, 4.884, 23.634], [1.194, 6.634, 21.872], [7.295, 5.112, 16.229], [8.973, 3.132, 21.675], [6.116, 8.381, 23.681], [10.198, 8.645, 19.461], [6.445, 3.132, 21.872], [9.152, 8.68, 15.945], [4.971, 10.131, 23.262], [1.138, 4.857, 18.324], [4.233, 8.342, 18.062], [6.115, 1.382, 23.684], [2.343, 3.246, 17.967], [1.194, 3.132, 21.874], [1.194, 10.134, 21.873], [7.558, 4.882, 22.158], [7.651, 10.08, 18.017], [2.306, 1.383, 22.161], [7.942, 7.044, 15.806], [4.343, 2.669, 11.36], [7.556, 8.383, 22.158], [3.552, 10.065, 19.318], [2.65, 4.906, 19.953], [4.142, 1.381, 18.065], [3.722, 10.133, 21.677], [4.97, 6.631, 23.261], [6.443, 6.632, 21.87], [3.723, 6.635, 21.677], [7.834, 4.913, 19.955], [1.536, 7.856, 15.601], [0.865, 8.382, 23.685], [10.291, 1.468, 19.661], [2.535, 1.293, 20.002], [9.144, 3.16, 19.54], [5.567, 6.467, 19.078], [7.772, 1.466, 20.054], [0.865, 1.381, 23.685], [5.502, 10.024, 19.383], [6.115, 4.881, 23.683], [7.75, 8.379, 20.062], [5.411, 3.582, 18.967], [6.874, 5.986, 10.594], [6.571, 1.238, 16.149], [8.795, 1.511, 12.858], [6.336, 1.43, 18.357], [9.456, 8.738, 12.278], [4.449, 1.848, 15.624], [1.141, 1.415, 17.978], [8.962, 3.748, 15.773], [7.972, 6.794, 18.053], [7.872, 7.353, 13.888], [4.782, 5.298, 11.656], [2.911, 5.934, 17.611], [4.27, 4.105, 16.095], [0.662, 6.888, 13.302], [10.365, 4.83, 19.874], [0.347, 8.652, 17.312], [9.923, 5.94, 15.463], [2.184, 9.879, 17.652]]}, "structure_after_r2SCAN": {"cell_angstrom": [10.5, 10.5, 29.0], "elements": "O Si O Si O O O O O O Si O Si O O O O Si O Si O O O Si O O Si O O O O Si Si Si O O Si O Si O O O O O O O Si Si Si O Si O Si Si O Si O O O O Si O Si Si O O O O O O Si O O Hf O O Hf Hf Hf Hf O Hf O O Hf O Hf Hf Hf Hf O Hf O O O Hf O O Hf Hf O O O O O O O O O O O Hf Hf O O O O O Hf O Hf Hf O Hf Hf O O O Hf O O O O O O O Hf O O O O O O O Li O Gd Gd O Gd Gd Gd O O Li O O O O Gd O O", "tags": "011100111010010010100100011001100000111000110001110100000111101111111011211212222112122221111221122112222122121211212221211211122221121111121211111111111111111111", "positions_angstrom": [[3.092, 1.121, 7.681], [0.345, 7.893, 11.938], [5.171, 6.045, 9.986], [5.81, 9.411, 10.933], [2.183, 6.984, 5.89], [3.866, 6.94, 7.93], [1.8, 2.441, 9.387], [0.01, 7.013, 10.637], [3.26, 2.425, 13.824], [9.058, 6.115, 8.599], [2.693, 9.837, 11.043], [5.565, 9.463, 7.522], [1.804, 0.98, 8.646], [0.361, 4.591, 9.672], [3.583, 2.873, 5.867], [0.832, 9.074, 6.528], [8.942, 1.804, 10.575], [8.568, 6.41, 7.088], [2.029, 10.215, 9.609], [7.041, 9.083, 8.084], [3.903, 4.361, 8.164], [9.49, 1.678, 14.938], [1.005, 6.893, 8.201], [4.42, 4.039, 6.65], [9.868, 6.897, 6.199], [6.651, 8.652, 12.079], [2.982, 2.27, 12.28], [9.535, 0.22, 5.52], [8.294, 2.97, 8.149], [8.063, 4.245, 10.675], [4.189, 9.156, 10.872], [8.001, 0.454, 6.053], [0.483, 0.132, 6.255], [3.167, 1.306, 6.076], [6.786, 10.088, 5.315], [8.024, 4.979, 6.466], [3.654, 5.665, 15.797], [6.767, 8.529, 16.2], [5.777, 2.057, 11.16], [7.524, 7.674, 7.33], [7.779, 2.079, 5.874], [0.487, 0.898, 7.702], [6.763, 9.01, 9.663], [4.28, 10.362, 15.09], [7.997, 10.326, 7.582], [5.934, 3.531, 6.856], [3.774, 6.914, 6.286], [8.054, 2.848, 9.747], [1.736, 3.866, 10.174], [1.681, 8.788, 11.733], [7.532, 3.424, 6.798], [2.141, 5.458, 15.091], [3.947, 5.738, 9.037], [5.308, 9.598, 5.925], [4.627, 8.132, 5.574], [0.841, 7.464, 6.677], [4.285, 0.281, 5.508], [8.713, 3.805, 13.303], [2.682, 0.699, 11.916], [6.488, 5.341, 12.394], [7.514, 4.181, 12.266], [4.343, 5.45, 5.822], [0.034, 6.138, 9.29], [8.041, 8.761, 12.925], [6.434, 2.486, 9.767], [4.327, 7.011, 15.192], [1.825, 3.312, 11.73], [2.74, 5.186, 10.083], [6.773, 2.623, 12.366], [1.712, 0.873, 5.443], [1.03, 6.628, 14.737], [8.018, 10.201, 13.731], [3.955, 3.394, 21.395], [6.607, 8.633, 18.18], [10.567, 3.658, 17.398], [9.156, 8.64, 23.35], [8.472, 0.169, 15.802], [10.453, 3.389, 22.978], [2.541, 8.642, 21.877], [5.205, 3.39, 22.979], [6.676, 10.39, 21.588], [9.51, 7.006, 19.353], [2.864, 8.59, 19.759], [9.205, 6.889, 21.392], [9.289, 10.535, 19.268], [9.155, 1.642, 23.35], [10.452, 6.889, 22.978], [10.454, 10.388, 22.979], [7.79, 1.64, 21.874], [3.86, 6.956, 19.154], [10.107, 0.378, 17.246], [3.813, 3.25, 19.182], [8.069, 3.435, 17.734], [9.205, 10.388, 21.392], [3.907, 8.642, 23.353], [6.945, 5.176, 18.017], [5.894, 0.474, 11.312], [3.906, 5.146, 23.354], [2.54, 5.143, 21.878], [3.703, 8.787, 15.902], [0.448, 6.832, 17.89], [1.097, 5.14, 23.4], [3.906, 1.643, 23.352], [9.156, 5.141, 23.35], [1.428, 6.892, 21.589], [7.453, 5.323, 16.047], [9.206, 3.39, 21.391], [6.349, 8.639, 23.398], [10.394, 8.869, 19.254], [6.678, 3.389, 21.589], [9.404, 8.84, 15.721], [5.204, 10.389, 22.979], [1.35, 5.096, 18.067], [4.467, 8.57, 17.788], [6.348, 1.639, 23.4], [2.578, 3.523, 17.7], [1.427, 3.39, 21.59], [1.427, 10.392, 21.59], [7.791, 5.14, 21.874], [7.852, 10.3, 17.801], [2.54, 1.641, 21.878], [8.196, 7.198, 15.65], [4.31, 2.664, 11.376], [7.79, 8.64, 21.875], [3.768, 10.314, 19.03], [2.867, 5.164, 19.686], [4.336, 1.621, 17.802], [3.955, 10.391, 21.394], [5.204, 6.889, 22.978], [6.676, 6.889, 21.587], [3.956, 6.892, 21.394], [8.064, 5.163, 19.715], [1.754, 8.006, 15.35], [1.098, 8.64, 23.402], [10.535, 1.716, 19.397], [2.764, 1.546, 19.726], [9.397, 3.397, 19.295], [5.772, 6.703, 18.819], [8.029, 1.701, 19.799], [1.098, 1.639, 23.402], [5.7, 10.244, 19.125], [6.348, 5.138, 23.4], [7.95, 8.611, 19.8], [5.612, 3.829, 18.718], [6.904, 5.946, 10.493], [6.854, 1.499, 15.918], [8.894, 1.556, 12.746], [6.555, 1.685, 18.123], [9.518, 8.849, 12.156], [4.671, 2.047, 15.417], [1.364, 1.665, 17.65], [9.092, 3.841, 15.605], [8.186, 7.012, 17.829], [8.052, 7.4, 13.736], [4.795, 5.605, 11.758], [3.138, 6.183, 17.363], [4.52, 4.337, 15.859], [0.707, 6.906, 13.171], [10.6, 5.054, 19.626], [0.606, 8.867, 17.091], [10.12, 6.084, 15.394], [2.452, 10.119, 17.338]]}, "run_times": ["melt and quench of 2 cells with the learned potential PET-MAD, 64 runs (162 atoms): 2,185 to 7,418 s each on 4 vCPUs (AMD EPYC, Intel Xeon).", "r²SCAN relaxation in VASP, 126 runs (162 atoms): 1,263 to 5,955 s each on 16 vCPUs (AMD EPYC, Intel Xeon).", "HSE06 single point in VASP, 4 runs (162 atoms): 1,555 to 2,656 s each on 16 vCPUs (AMD EPYC)."]}